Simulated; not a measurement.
{"formula": "HfS2", "space_group": "P6_3/mmc", "property": "large polarons", "method": {"name": "r²SCAN+rVV10, by Fröhlich's model and Feynman's solution of it, from the band masses, the Born charges and the vibrations at Γ, with the response to a field in r²SCAN", "program": "dft", "known_error": "In our tests on six simple semiconductors and halides, the electrons' coupling lay within 20% of the value that follows from measurements in five (listed by Devreese, arXiv:cond-mat/0004497) and was half of it in CuCl (whose measured phonon we took from memory), and holes, edges of d or f bands and compounds of Pb, Bi or Po weren't tested."}, "notes": ["Spin–orbit coupling is left out. Where the edge is made of the p, d or f levels of Hf, it can change a mass severalfold, and the other values change with the mass.", "Masses are in electron masses, at the polar phonons' energy from each band edge, and α is the Fröhlich coupling. The model leaves out short-range forces, which can trap a carrier whatever its α.", "Here k is in the reciprocal vectors of the cell that is given.", "The remaining notes are on the crystal's structure and ground state.", "The gap in r²SCAN+rVV10 is typically 20 to 30% too narrow, by our tests."], "caution": "Some of these results are doubtful; see the notes after them.", "values": {"electron_frohlich_coupling": null, "electron_polaron_binding_meV": null, "electron_polaron_mass_m_e": null, "hole_frohlich_coupling": null, "hole_polaron_binding_meV": null, "hole_polaron_mass_m_e": null, "mean_longitudinal_polar_phonon_meV": null}, "structure": {"cell": {"a": 3.63, "c": 12.9}, "sites": [["Hf", "2a", 0, 0, 0], ["S", "4f", "1/3", "2/3", 0.1114]], "relaxed_in": "r²SCAN+rVV10", "starting_structure": "a calculated one from the Alexandria database"}, "ground_state": {"method": "r²SCAN+rVV10", "program": "dft", "energy_above_hull_meV_per_atom": 26, "magnetic_order": "none"}, "notes_on_the_results": {"notes": ["A vibration at Γ is too near zero to tell whether the crystal would distort. It lies at 15i cm⁻¹, and its kinetic energy is 72% Hf and 28% S.", "ε∞ is 6.67. What follows is for the undistorted crystal, and leaves out any vibration that stays imaginary with the long wave's own field. By the others, 1/ε∞ − 1/ε₀, as a mean over directions, is 0.100. The longitudinal polar modes that screen most lie between 29 and 40 meV. Of all this, only ε∞ counts as a value.", "Electrons, at M: the conductivity mass is 0.51, and α uses ⟨√m⟩² = 0.62. Summed over the polar modes, α is 1.55, and with a mean phonon of 35 meV the length √(ħ/2mω) is 13.1 Å. The polaron is bound by 56.2 meV, and its mass is 0.74. With the band's anisotropy, the coupling is taken to add to the polaron's mass as α = 1.93 would in a round band. By direction and band, the masses run from about 0.24 to 1.7 or more, so one mass stands for them only roughly. None of these numbers for the electrons counts as a value, since the crystal may distort.", "Holes, at a point near k = (0.1, 0.1, 0): the conductivity mass is 0.71, and α uses ⟨√m⟩² = 0.87. Summed over the polar modes, α is 1.80, and with a mean phonon of 36 meV the length √(ħ/2mω) is 11.0 Å. The polaron is bound by 67.2 meV, and its mass is 1.1. With the band's anisotropy, the coupling is taken to add to the polaron's mass as α = 2.39 would in a round band. By direction and band, the masses run from about 0.36 to 3.9 or more, so one mass stands for them only roughly. None of these numbers for the holes counts as a value, since the crystal may distort, and since in r²SCAN+rVV10 another valley at Γ, or a flat stretch of the band, lies within 0.05 eV of their edge, and the model leaves that out.", "With so narrow a calculated gap, ε∞ and a light band's mass can be far off, and the polarons' values with them.", "The remaining notes are on the crystal's structure and ground state.", "The crystal lies 26 meV per atom above another structure of this formula, in space group P-3m1."]}, "run_times": {"this_property": ["r²SCAN+rVV10 finite-difference Γ-point phonons with their ground state (6 atoms, 192 k-points): 14 s on 16 vCPUs (AMD EPYC).", "r²SCAN DFPT permittivity and Born charges with their ground state (6 atoms, 192 k-points, 576-point k-mesh for the density and further k-points of its own for the field's response): 57 s on 4 vCPUs (AMD EPYC).", "r²SCAN+rVV10 single point with band energies, 4 runs (6 atoms, 98 k-points): from 4 s (bands at 3 k-points) to 9 s (bands at 99 k-points) on 4 vCPUs (AMD EPYC), summing to 24 s.", "Together these used 9.1 vCPU-minutes."]}}